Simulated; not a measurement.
{"formula": "Mg6RhGa2", "space_group": "P-62m", "property": "optical response and colour of a metal", "method": {"name": "r²SCAN", "program": "dft", "known_error": "In our tests on 21 metals, its reflectance near 633 nm missed the measured one by 4 percentage points in the median, but by 19 to 28 in copper, TiN and AuAl₂, and in an earlier test by 38 in VN."}, "notes": ["The spectrum is that of independent particles, without local fields or spin–orbit coupling. The free electrons' damping isn't calculated, but taken as 0.1 eV. The transitions between bands are smeared by 0.1 eV, and their lifetimes, which would smooth peaks and dips, are left out.", "A reflectance is a flat surface's at normal incidence, and the colour is that of its mirror reflection in daylight. They and ε are means over polarisations. The film is free-standing and has that mean ε, and the sunlight is AM1.5G. The sphere is far smaller than the wavelength, and a value for a range is a mean over photon energy. The dip is the lowest clear local minimum from 390 to 750 nm, and its place is only rough.", "The lowest plasmon is taken as the first energy at which ε₁ rises through zero with an ε₂ under 2, or under 5 if that zero is sharp. The strongest peak of energy loss can lie far higher. Over 8 eV ε₁ often grazes zero, so the plasmon can be many eV wide, and another zero could have counted. Its energy hasn't been tested against measurement."], "structure": {"cell": {"a": 7.824, "c": 3.182}, "sites": [["Mg", "3f", 0.3707, 0, 0], ["Mg", "3g", 0.7311, 0, 0.5], ["Rh", "1a", 0, 0, 0], ["Ga", "2d", "1/3", "2/3", 0.5]], "relaxed_in": "r²SCAN", "starting_structure": "a guess, made by putting other elements into a known structure and scaling its cell"}, "values": {"unscreened_plasma_energy_of_free_electrons_eV": 4.95, "least_unscreened_plasma_energy_over_polarisations_eV": 4.7, "polarisation_of_plasmon_and_onset": "along c", "lowest_plasmon_eV": 12.39, "interband_onset_eV": null, "reflectance_percent": {"450 nm": 67, "550 nm": 69, "633 nm": 74, "650 nm": 74}, "permittivity_at_633_nm": {"ε1": -19, "ε2": 28}, "dip_in_reflectance": {"wavelength_nm": 420, "reflectance_percent": 66}, "interband_ε2": {"0.5 eV": 103, "0.75 eV": 81, "1 eV": 55, "1.25 eV": 29, "1.5 eV": 29, "2 eV": 25, "3 eV": 13, "5 eV": 2.7}, "plasmonic_quality_−ε1/ε2_at_633_nm": 0.67, "colour_CIELAB": {"L*": 87, "a*": 3, "b*": 3, "C*": 4}, "sunlight_absorbed_by_an_opaque_piece_percent": 27, "daylight_through_a_10_nm_film_percent": 18, "width_of_hyperbolic_range_eV": 0.0, "absorption_of_a_small_sphere_in_water_um2_per_um3": {"400 to 700 nm": 12, "700 to 1350 nm": 3.3}, "mean_interband_ε2_from_800_to_2500_nm": 56}, "ground_state": {"method": "r²SCAN", "program": "dft", "energy_above_hull_meV_per_atom": 34, "magnetic_order": "none"}, "notes_on_the_results": {"notes": ["The free electrons' plasma energy is 4.95 eV (4.7 across c and 5.4 along c). The plasmon is given for light polarised along c, where the crystal conducts best. With the transitions between bands, the lowest plasmon lies at 12.39 eV, where that polarisation's ε₁ rises through zero and ε₂, with the free electrons' part, is 0.46.", "For light polarised along c, the ε₂ of the transitions between bands is already over 1 at 0.3 eV, the lowest energy that is looked at, so no onset is given. A clear window, in which it stays under 1 just above the plasmon, is looked for only where the plasmon lies under 5 eV.", "The absorption of a small sphere of it in water has no strong, clear peak between 0.5 and 5 eV, but rises to 138 μm² per μm³ by 5 eV. The sphere's plasmon needs ε₁ near −3.5 and a small ε₂.", "From 1.39 eV to 1.62 eV, ε₁ is negative for one polarisation and positive for another. But to count as hyperbolic it has to be larger in size than ε₂ in both, and no such range is 0.05 eV wide. Within that stretch it comes nearest at 1.48 eV, where ε is 2.0 + 35i across c and −36 + 19i along c."]}, "run_times": {"this_property": ["r²SCAN single point with independent-particle optics (9 atoms, 504 k-points, 107 bands, k·p interpolation between the k-points): 75 s on 4 vCPUs (AMD EPYC)."]}}